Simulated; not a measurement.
{"formula": "RuMo2Se4", "space_group": "P-1", "property": "orbital make-up of the electronic states", "method": {"name": "r²SCAN, with Löwdin's projections of the states", "program": "our DFT code", "known_error": "In our tests on 61 crystals, our DFT code and VASP agreed within 0.05 eV on a centre and 1 point on a share nine times in ten, but another choice of orbitals often changes a share by 10 to 60% of itself, and typically moves a centre by 0.1 eV, or by 0.3 for an early metal's d and 0.7 for a metal's p."}, "notes": ["Our DFT code projects the states on free atoms' orbitals, made orthogonal by Löwdin's method, and our own script averages over energy, so counts and shares are approximate.", "A shell's centre is the mean energy of the middle 80% of its filled states, over all its element's atoms, and its marks are the means around their 10% and 90% points. Its count includes its share of the bonds, so a formally empty shell has one too.", "Energies are from the valence-band top, and states are counted down to −12 eV, or −17 for Mo 4d and Se 4p. A shell may have gaps between its marks, so its centre is a mean and needn't be a level. Weight in a distant band can pull a mark far out, and the centre too.", "The shares of the highest filled and the lowest empty state are means over any states that are degenerate with them. Those within 0.3 eV can differ, since a flatter band nearby can outweigh that state.", "The rest of the states lies in shells that aren't named, such as most elements' outer s, or in no orbital, as between the atoms. Most metals' empty p shells aren't projected on, so their neighbours' counts and shares take in part of that weight.", "These states are calculated without spin–orbit coupling, which would split Se 4p."], "structure": {"cell": {"a": 6.705, "b": 6.709, "c": 6.814, "alpha": 92.14, "beta": 94.38, "gamma": 94.02}, "sites": [["Ru", "2i", 0.0504, 0.4108, 0.238], ["Mo", "2i", 0.0845, 0.7625, 0.448], ["Mo", "2i", 0.2633, 0.4589, 0.5906], ["Se", "2i", 0.1222, 0.285, 0.8825], ["Se", "2i", 0.2304, 0.1311, 0.3809], ["Se", "2i", 0.2769, 0.7873, 0.7835], ["Se", "2i", 0.3705, 0.6265, 0.2716]], "relaxed_in": "r²SCAN", "starting_structure": "a calculated one from the Materials Project"}, "values": {"filled_shells": {"Ru 4d": {"electrons_per_atom": 7.0, "centre_eV": -3.0, "lower_mark_eV": -5.3, "upper_mark_eV": -1.0}, "Mo 4d": {"electrons_per_atom": 5.1, "centre_eV": -2.84, "lower_mark_eV": -6.6, "upper_mark_eV": -0.7}, "Se 4p": {"electrons_per_atom": 4.3, "centre_eV": -3.28, "lower_mark_eV": -5.5, "upper_mark_eV": -1.0}}, "shares_within_0.3_eV_of_the_valence_band_top_percent": {"Mo 4d": 51, "Se 4p": 35, "Ru 4d": 10, "the rest": 4}, "shares_within_0.3_eV_of_the_conduction_band_bottom_percent": {"Mo 4d": 36, "Ru 4d": 36, "Se 4p": 22, "the rest": 6}, "shares_of_the_highest_filled_state_percent": {"Se 4p": 70, "Mo 4d": 25, "Ru 4d": 4, "the rest": 2}, "shares_of_the_lowest_empty_state_percent": {"Ru 4d": 45, "Mo 4d": 42, "Se 4p": 6, "the rest": 6}}, "ground_state": {"method": "r²SCAN", "program": "our DFT code", "energy_above_hull_meV_per_atom": 0, "magnetic_order": "none"}, "notes_on_the_results": {"notes": ["The remaining notes are on the crystal's structure and ground state.", "At its size, the gap in r²SCAN is typically 20 to 40% too narrow, by our tests, and can be under half the real one."]}, "run_times": {"this_property": ["Our DFT code, r²SCAN single point with density of states (14 atoms, 5×5×5 k-mesh, 648-point k-mesh for the density of states): 81 s on 16 vCPUs (AMD EPYC)."]}}